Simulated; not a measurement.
{"formula": "RbCaH2F", "space_group": "P4/mmm", "property": "relaxed structure and formation energy", "method": {"name": "r²SCAN", "program": "dft", "known_error": "On compounds other than oxides and halides in our tests, it missed measured formation enthalpies by 0.06 eV per atom and volumes by 1.6% on average. Its competing phases and elements may have used any of our builds. Put on one zero, their energies agreed within 0.13 meV per atom in nine of ten, but about one magnetic run in fifty ended in another state."}, "notes": ["A learned potential took the relaxation's first steps, and DFT finished it. No distortion of lower symmetry was looked for, except any that an order of spins or orbitals brings, so the crystal may be unstable against one.", "The hull is built from a list of measured and predicted phases of these elements, in the same method. Most of those were relaxed by a learned potential and then loosely by DFT, which in a few left the potential's cell as it was.", "The formation energy leaves out zero-point energy, which matters with so much hydrogen.", "The formation energy is relative to bcc Rb, fcc Ca, H₂ molecules and F₂ molecules.", "Our list of phases has no other structure of this formula, so none was compared.", "The gap in r²SCAN is typically 20 to 30% too narrow, by our tests."], "values": {"formation_energy_eV_per_atom": -1.572, "energy_above_hull_meV_per_atom": 7, "cohesive_energy_eV_per_atom": 3.25, "band_gap_eV": 3.56, "gap_is_direct": true, "least_direct_gap_eV": 3.56, "density_g_per_cm3": 2.7, "volume_Å3_per_atom": 18.02, "magnetic_order": "none", "dimensions_of_bonding": 3, "is_polar": false, "nearest_neighbours_Å": {"Ca–F": 2.23, "Ca–H": 2.25, "Rb–H": 3.17}, "neighbours": {"Rb": "8 H at 3.17 Å and 4 F at 3.18 Å [RbH₈F₄ cuboctahedron]", "Ca": "2 F at 2.23 Å (F–Ca–F 180°) and 4 H at 2.25 Å [CaF₂H₄ octahedron]", "H": "2 Ca at 2.25 Å (180° apart) and 4 Rb at 3.17 Å", "F": "2 Ca at 2.23 Å (180° apart) and 4 Rb at 3.18 Å"}, "shortest_distances_of_other_pairs_Å": {"Rb–Ca": 3.88}, "lowest_mixture_of_other_formulas": [{"formula": "Rb2CaH3F", "space_group": "Immm", "share_of_atoms": 0.7, "formation_energy_eV_per_atom": -1.201, "structure_is_from": "Alexandria"}, {"formula": "CaF2", "space_group": "Fm-3m", "share_of_atoms": 0.15, "formation_energy_eV_per_atom": -4.245, "structure_is_from": "the Materials Project"}, {"formula": "CaH2", "space_group": "Pnma", "share_of_atoms": 0.15, "formation_energy_eV_per_atom": -0.673, "structure_is_from": "the Materials Project"}], "energy_above_that_mixture_meV_per_atom": 7}, "structure": {"cell": {"a": 4.493, "c": 4.463}, "sites": [["Rb", "1a", 0, 0, 0], ["Ca", "1d", 0.5, 0.5, 0.5], ["H", "2e", 0, 0.5, 0.5], ["F", "1c", 0.5, 0.5, 0]], "relaxed_in": "r²SCAN", "before_relaxation": {"source": "a calculated one from the Alexandria database", "space_group": "P4/mmm", "cell": {"a": 4.526, "c": 4.512}, "sites": [["Rb", "1a", 0, 0, 0], ["Ca", "1d", 0.5, 0.5, 0.5], ["H", "2e", 0, 0.5, 0.5], ["F", "1c", 0.5, 0.5, 0]]}}, "notes_on_the_results": {"notes": ["Through its 4 H and 2 F, Ca shares corners with 6 Ca (Ca–F/H–Ca 180°). That count leaves out Rb.", "No moments survive from a start with parallel spins.", "The band gap is direct, at M."]}, "run_times": {"relaxation_and_ground_state": ["The learned potential PET-MAD, first guess at the structure, which DFT may not use (5 atoms): 10 s on 4 vCPUs (AMD EPYC).", "r²SCAN single point, 2 runs (5 atoms): 4 s (5×5×5 k-mesh, spin-polarised) and 5 s (432 k-points) on 4 vCPUs (Intel Xeon).", "r²SCAN relaxation (5 atoms, 5×5×5 k-mesh, 4 steps): 5 s on 4 vCPUs (Intel Xeon).", "r²SCAN single point with band energies, 3 runs (5 atoms, 5×5×5 k-mesh): from 4 s (bands at 17 k-points) to 5 s (bands at 88 k-points) on 4 vCPUs (Intel Xeon), summing to 13 s.", "Together these used 2.5 vCPU-minutes."]}}